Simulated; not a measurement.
{"formula": "BaF2", "space_group": "Fm-3m", "property": "phonon spectrum", "method": {"name": "harmonic phonons by finite displacements in r²SCAN", "program": "The DFT code for the forces and phonopy 4.13 for the interpolation, with our own scripts for the force constants and sums", "known_error": "In our tests of r²SCAN on insulators without moments, the highest optical frequency at Γ, without any longitudinal shift, was typically 1.3% from the measured one (91 crystals) and the entropy at 298 K 1.2% (62), with nine in ten within about 6 and 4%, but one soft polar mode was 30% too low."}, "notes": ["The force constants are from frozen waves at 11 distinct wavevectors, on a superlattice that is at least 21 Å across.", "The LO–TO splitting is from Born charges and ε∞ found by perturbation theory with r²SCAN.", "The optical frequencies at Γ are without the shift of the longitudinal modes.", "The sums over the modes are given whether or not the crystal survives to each temperature, and leave out anharmonicity and thermal expansion.", "An instability between the calculated wavevectors could be missed, as could a weak one to a uniform strain.", "The Debye temperature is that of a Debye spectrum with the same mean frequency, and can lie far from the usual one, which rests on the sound waves.", "The dispersion's lines are in the reciprocal axes of the conventional cell, and run from Γ up to the wave that doubles the primitive cell. A point with * is interpolated, which is least sure for the lowest branches, and can make a real mode imaginary. At ζ = 0 the longitudinal modes have their shift for that direction.", "The remaining notes are on the crystal's structure and ground state.", "The gap of a halide in r²SCAN is typically 25 to 35% too narrow, by our tests."], "structure": {"cell": {"a": 6.194}, "sites": [["Ba", "4a", 0, 0, 0], ["F", "8c", 0.25, 0.25, 0.25]], "relaxed_in": "r²SCAN", "starting_structure": "a measured one from the Crystallography Open Database"}, "values": {"has_imaginary_modes": false, "highest_frequency_cm-1": 341, "optical_frequencies_at_gamma_cm-1": [185, 185, 185, 243, 243, 243], "highest_longitudinal_frequency_at_gamma_cm-1": 341, "frequencies_at_zone_boundary_cm-1": {"L": [66, 66, 147, 201, 201, 221, 221, 224, 288], "X": [93, 93, 150, 157, 179, 179, 231, 231, 318]}, "dispersion_cm-1": {"(ζ, 0, 0)": {"ζ = 0": [0, 0, 0, 185, 185, 243, 243, 243, 341], "ζ = 1/4*": [31, 31, 58, 185, 185, 232, 242, 242, 337], "ζ = 1/2": [60, 60, 108, 182, 182, 205, 238, 238, 331], "ζ = 3/4*": [84, 84, 144, 169, 180, 180, 233, 233, 322], "ζ = 1": [93, 93, 150, 157, 179, 179, 231, 231, 318]}, "(ζ, ζ, 0)": {"ζ = 0": [0, 0, 0, 185, 185, 243, 243, 243, 341], "ζ = 1/4": [40, 45, 79, 183, 192, 230, 234, 242, 329], "ζ = 1/2": [70, 95, 128, 177, 200, 209, 213, 244, 304], "ζ = 3/4": [87, 119, 138, 160, 183, 189, 225, 239, 306], "ζ = 1": [93, 93, 150, 157, 179, 179, 231, 231, 318]}, "(ζ, ζ, ζ)": {"ζ = 0": [0, 0, 0, 185, 185, 243, 243, 243, 341], "ζ = 1/8*": [26, 26, 51, 187, 187, 239, 241, 241, 335], "ζ = 1/4*": [48, 48, 98, 192, 192, 230, 234, 234, 319], "ζ = 3/8*": [62, 62, 134, 198, 198, 224, 226, 226, 300], "ζ = 1/2": [66, 66, 147, 201, 201, 221, 221, 224, 288]}}, "density_of_states": {"bin_width_cm-1": 20, "percent_of_modes": [0, 1, 3, 8, 8, 4, 7, 4, 7, 18, 10, 15, 6, 0, 2, 7, 2, 0]}, "mean_frequency_cm-1": 181, "mean_frequency_by_element_cm-1": {"Ba": 109, "F": 217}, "debye_temperature_of_the_mean_frequency_K": 347, "widest_gap_cm-1": 41, "branch_groups": [{"branches": 8, "range_cm-1": [0, 247], "kinetic_energy_percent": {"F": 63, "Ba": 37}}, {"branches": 1, "range_cm-1": [288, 341], "kinetic_energy_percent": {"F": 94}}], "zero_point_energy_meV_per_atom": 33.7, "vibrational_free_energy_meV_per_atom": {"50 K": 33, "100 K": 30, "200 K": 12, "298 K": -16, "600 K": -144, "1000 K": -374}, "vibrational_entropy_J_per_K_mol_atoms": {"50 K": 3.0, "100 K": 10.1, "200 K": 22.8, "298 K": 31.8, "600 K": 48.5, "1000 K": 61.1}, "isochoric_heat_capacity_J_per_K_mol_atoms": {"50 K": 6.1, "100 K": 14.7, "200 K": 21.4, "298 K": 23.2, "600 K": 24.5, "1000 K": 24.8}, "isochoric_specific_heat_at_298_K_J_per_g_K": 0.397, "mean_on_site_force_constant_N_per_m": {"Ba": 115, "F": 56}, "rms_displacement_along_one_axis_at_298_K_Å": {"Ba": 0.091, "F": 0.114}, "rms_displacement_along_one_axis_at_0_K_Å": {"Ba": 0.037, "F": 0.067}}, "measured": ["The measured heat capacity is 23.73 J/(K·mol of atoms), at 298.15 K (quoted by the CRC Handbook of Chemistry and Physics, 2000).", "The measured standard entropy is 32.13 J/(K·mol of atoms), at 298.15 K (quoted by the CRC Handbook of Chemistry and Physics, 2000).", "A measured heat capacity is at constant pressure, and so tends to lie above one at constant volume. It also includes any share of the spins and of the conduction electrons.", "A measured entropy includes any share of the spins and of the conduction electrons, and what expansion adds, which a value at a fixed volume leaves out.", "Measured: Debye temperature 283 K (cubic).", "Measured: Debye temperature 282 K (cubic).", "Measured: heat capacity 71.1 J/(mol K) (300.7 K).", "Measured: heat capacity 70.5 J/(mol K).", "Measured: highest zone-centre phonon 240.9 cm⁻¹ (fluorite, single crystal, 300 K, Raman spectroscopy).", "Measured: standard entropy 96.4 J/(mol K) (298 K).", "Measured: standard entropy 23.03 cal/(mol K) (298 K).", "Measured: standard entropy 96.4 J/(mol K), or 32.1 J/(K·mol of atoms) (298 K).", "Measured: zone-centre LO phonon 330 cm⁻¹ (fluorite, 80 K).", "Measured: zone-centre LO phonon 330 cm⁻¹ (fluorite, 300 K).", "Measured: zone-centre LO phonon 326 cm⁻¹ (fluorite, 298 K)."], "ground_state": {"method": "r²SCAN", "program": "dft", "energy_above_hull_meV_per_atom": 0, "magnetic_order": "none"}, "notes_on_the_results": {"notes": ["The zone's boundary is listed only where a wave doubles the cell. The softest mode there has 89% of its kinetic energy on Ba and 11% on F, and moves the atoms mostly across the wavevector. Ba moves furthest."]}, "run_times": {"this_property": ["r²SCAN single point, 10 runs: from 5 s (3 atoms, 256 k-points) to 18 s (12 atoms, 64 k-points) on 4 vCPUs (AMD EPYC), summing to 1.9 min.", "r²SCAN single point, 13 runs (24 atoms, 32 k-points): 10 to 14 s each on 16 vCPUs (AMD EPYC), summing to 2.6 min.", "r²SCAN DFPT permittivity and Born charges with their ground state (3 atoms, 6×6×6 k-mesh, further k-points of its own for the field's response): 5 s on 4 vCPUs (AMD EPYC).", "phonopy, phonon spectrum and thermal properties from given force constants (3 atoms): 3 s on 4 vCPUs (AMD EPYC).", "phonopy, phonon density of states from given force constants (3 atoms): 4 s on 4 vCPUs (AMD EPYC).", "phonopy, phonon dispersion from given force constants (3 atoms): 3 s on 4 vCPUs (AMD EPYC).", "Together these used 51 vCPU-minutes."]}}